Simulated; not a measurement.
{"formula": "Y3Te4", "space_group": "Pbam", "property": "plasma frequency and Fermi velocity", "method": {"name": "r²SCAN+rVV10", "program": "The DFT code and BoltzTraP2 26.3.1", "known_error": "In our tests on 28 metals, its plasma frequencies missed the measured ones by 13% in the median and were mostly too high, most of all in the magnets Fe and FeSn, at 1.7 and 2.6 times the measured."}, "notes": ["BoltzTraP2 interpolated the bands from 228 irreducible k-points. The sums over the Fermi surface are at 300 K, without spin–orbit coupling. The plasma frequency is Drude's, unscreened. All electrons are taken to have one mean free path λ, which isn't calculated. Correlations that make electrons heavier are left out."], "values": {"plasma_frequency_eV": 2.19, "rms_fermi_velocity_1e5_m_per_s": 4.92, "resistivity_times_mean_free_path_1e-16_ohm_m2": 51.7, "lowest_plasma_frequency_eV": 1.67, "highest_plasma_frequency_eV": 2.97, "resistivity_times_mean_free_path_along_best_axis_1e-16_ohm_m2": 28.2, "resistivity_times_mean_free_path_along_worst_axis_1e-16_ohm_m2": 94.7}, "structure": {"cell": {"a": 7.231, "b": 14.933, "c": 4.339}, "sites": [["Y", "2a", 0, 0, 0], ["Y", "4h", 0.0122, 0.2495, 0.5], ["Te", "4g", 0.2376, 0.6638, 0], ["Te", "4h", 0.2415, 0.916, 0.5]], "relaxed_in": "r²SCAN+rVV10", "starting_structure": "a calculated one from the Open Quantum Materials Database"}, "ground_state": {"method": "r²SCAN+rVV10", "program": "dft", "energy_above_hull_meV_per_atom": 25, "magnetic_order": "none"}, "notes_on_the_results": {"notes": ["The plasma frequency is 2.97 eV along a, 1.67 along c and 1.67 along b, with a root mean square of 2.19. On their own k-mesh, these sums have 0.25 states per eV and atom at the Fermi level.", "The resistivity times λ is 28.2 × 10⁻¹⁶ Ω m² along a, 83.5 along b and 94.7 along c, with a harmonic mean of 51.7.", "The remaining notes are on the crystal's structure and ground state.", "The crystal lies 25 meV per atom above another structure of this formula, one built by analogy with a form of Y₃Te₂Se₂, in space group C2/m."]}, "run_times": {"this_property": ["r²SCAN+rVV10 single point with band energies, 5 runs (14 atoms, 96 k-points): from 14 s (bands at 42 k-points) to 29 s (bands at 320 k-points) on 16 vCPUs, summing to 1.7 min.", "BoltzTraP2, band interpolation and Boltzmann transport, 3 runs (14 atoms, 4 bands): from 3 s (42 irreducible k-points) to 3 s (228 irreducible k-points) on 4 vCPUs (AMD EPYC), summing to 9 s.", "Together these used 28 vCPU-minutes."]}}